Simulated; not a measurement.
{"formula": "Ta5VMo6", "space_group": "Immm", "property": "electric field gradients and quadrupole couplings", "method": {"name": "r²SCAN", "program": "dft", "known_error": "In our tests on 74 crystals, 83 quadrupole couplings of various elements lay typically 10% from the measured ones, and within 25% four times in five, though small ones can be far off."}, "notes": ["Spin–orbit coupling is left out, which can move the gradients at and beside Ta. In our tests it moved some heavy elements' by next to nothing, and Bi's in Bi₂Se₃ by over half."], "caution": "Some of these results are doubtful; see the notes after them.", "structure": {"cell": {"a": 4.517, "b": 6.387, "c": 13.534}, "sites": [["Ta", "2a", 0, 0, 0], ["Ta", "4i", 0, 0, 0.3341], ["Ta", "4j", 0.5, 0, 0.1664], ["V", "2d", 0.5, 0, 0.5], ["Mo", "4h", 0, 0.2452, 0.5], ["Mo", "8l", 0, 0.2524, 0.1647]], "relaxed_in": "r²SCAN", "starting_structure": "a calculated one from the Alexandria database"}, "values": {"sites": null}, "ground_state": {"method": "r²SCAN", "program": "dft", "energy_above_hull_meV_per_atom": 30, "magnetic_order": "none"}, "notes_on_the_results": {"notes": ["The gradients are for atoms at rest. Vzz is the tensor's principal value of largest size, in 10²¹ V/m², and η its asymmetry. C_Q is the size of eQVzz/h, for ⁵¹V, which has spin 7/2 and Q = −52 mb (Stone, IAEA, INDC(NDS)-0833, 2021). A site's number counts its element's sites in the structure's order. None is given as a value, since a gradient at V didn't settle.", "The gradient at V didn't settle, since its Vzz of about +0.08 changes by 0.10 on a coarser mesh of k-points.", "Vzz at other sites: Ta1 −0.70, Ta2 −0.67, Ta3 +0.39, Mo1 −0.55 (with η = 0.84, so of unsure sign), Mo2 −0.26. Vzz at Ta and Mo is unsure, since it changes much with the k-points.", "At another element's site that isn't called unsure, a coarser mesh of k-points may change the gradient by up to a quarter, or by 0.04 × 10²¹ V/m² where it is small."]}, "run_times": {"this_property": ["r²SCAN single point with electric field gradients, 2 runs (12 atoms): 9 s (480 k-points) and 19 s (960 k-points) on 16 vCPUs (AMD EPYC)."]}}